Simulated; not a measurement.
{"formula": "Ba2NiRh", "space_group": "R3m", "property": "one free layer's structure and bands, and the energy to peel it off the crystal", "method": {"name": "r²SCAN+rVV10", "program": "dft", "known_error": "Layers with moments or a Hubbard U are all but untested against measurement, and in our tests of r²SCAN+rVV10 on others its exfoliation energies lay within the wide scatter of measurements for three crystals and 35% under the one measurement for a fourth, and of gapless layers only graphene has been compared, whose work function it put 0.3 eV too low."}, "notes": ["Those differ slightly, which adds to the error of any difference between the runs, and can by itself fail a check.", "The layer's values leave out spin–orbit coupling.", "The free layer keeps the order of spins that it has within the crystal, and no other was tried.", "r²SCAN can give a metal moments that the real one lacks, so the layer's may be false, and so may the bands that it has with them.", "The layer was relaxed with about 14 Å of vacuum between its images, keeping its symmetry, and wasn't tested for distortions or unstable vibrations. Its cell is converged to about 0.3% by its stress, with any steps made between relaxations in fixed cells.", "The space group and the ground state are the bulk crystal's, as are the sizes of the errors in the later notes, though their warnings about the method hold for the layer too."], "caution": "Some of these results are doubtful; see the notes after them.", "values": {"exfoliation_energy_meV_per_Å2": 37.2, "exfoliation_energy_meV_per_atom": 146, "layer_band_gap_eV": 0.0, "layer_states_at_fermi_level_per_eV_per_atom": 0.64, "layer_work_function_eV": 2.8, "layer_magnetic_order": "ferromagnetic", "layer_net_moment_μB_per_formula_unit": 0.55, "layer_thickness_between_outermost_nuclei_Å": 4.05, "layer_strain_when_freed_percent": 0.3, "layer_spacing_in_the_crystal_Å": 8.39, "shortest_contact_between_layers_Å": 4.97}, "structure": {"free_layer": {"layer_group_in_its_standard_setting": "p-6m2", "cell": {"a": 4.276, "b": 4.276, "gamma": 120.0}, "columns": ["element", "x", "y", "height_Å"], "atoms": [["Ba", 0.0, 0.0, -2.026], ["Ba", 0.0, 0.0, 2.026], ["Ni", 0.3333, 0.6667, 0.0], ["Rh", 0.6667, 0.3333, 0.0]], "relaxed_in": "r²SCAN+rVV10"}, "bulk_crystal": {"cell": {"a": 4.261, "c": 25.181}, "sites": [["Ba", "3a", 0, 0, 0], ["Ba", "3a", 0, 0, 0.1621], ["Ni", "3a", 0, 0, 0.4142], ["Rh", "3a", 0, 0, 0.7478]], "relaxed_in": "r²SCAN+rVV10", "starting_structure": "a calculated one from the Open Quantum Materials Database"}}, "ground_state": {"method": "r²SCAN+rVV10", "program": "dft", "energy_above_hull_meV_per_atom": 0, "magnetic_order": "ferromagnetic", "kind_of_order_is_decided_in_this_method": false}, "notes_on_the_results": {"notes": ["The shortest contact between the crystal's layers is Ba–Ba, which may be partly a chemical bond, unlike those in the van der Waals crystals of our tests.", "The remaining notes are on the crystal's structure and ground state.", "The magnetic order is undecided, since a rougher run with opposed spins, which are slight within the atomic spheres, ended near or below parallel spins and wasn't followed up. DFT often gives a metal weak moments that the real one lacks, so this one's may not be real."]}, "run_times": {"this_property": ["r²SCAN+rVV10 single point, 11 runs (4 atoms, 1,352 k-points, spin-polarised): 21 s to 1.9 min each on 16 vCPUs (AMD EPYC), summing to 14 min.", "r²SCAN+rVV10 single point, 2 runs (4 atoms, 169 k-points, spin-polarised, cell with vacuum): 96 s to 2.5 min each on 4 vCPUs (AMD EPYC).", "r²SCAN+rVV10 relaxation in a fixed cell, 3 runs (4 atoms, 169 k-points, spin-polarised, cell with vacuum, 4 steps): 70 to 93 s each on 16 vCPUs (AMD EPYC), summing to 4.1 min.", "r²SCAN+rVV10 single point with band energies (4 atoms, 169 k-points, bands at 90 k-points, spin-polarised, cell with vacuum): 46 s on 16 vCPUs (AMD EPYC).", "Together these used 5.4 vCPU-hours."]}}